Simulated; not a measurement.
{"formula": "BaTa2F12", "space_group": "P1", "property": "relaxed structure and formation energy", "method": {"name": "r²SCAN", "program": "dft", "known_error": "On oxides and halides in our tests, it missed measured formation enthalpies by 0.07 eV per atom and volumes by 1% on average. Its competing phases and elements may have used any of our builds. Put on one zero, their energies agreed within 0.13 meV per atom in nine of ten, but about one magnetic run in fifty ended in another state."}, "notes": ["The values with spin–orbit coupling rest on a further run, with no atom moved. All the others leave it out.", "The hull is built from a list of measured and predicted phases of these elements, in the same method. Most of those were relaxed by a learned potential and then loosely by DFT, which in a few left the potential's cell as it was.", "In our tests the cohesive energies of 22 transition metals missed by 0.4 eV per atom on average, and a compound carries its elements' errors in proportion.", "A label such as Ta1 counts that element's sites, in the structure's order.", "The formation energy is relative to bcc Ba, bcc Ta and F₂ molecules.", "Our list of phases has no other structure of this formula, so none was compared.", "The gap of a halide in r²SCAN is typically 25 to 35% too narrow, by our tests.", "With spin–orbit coupling a gap in r²SCAN is usually too narrow, so it needn't be nearer the real one than the gap without."], "caution": "Some of these results are doubtful; see the notes after them.", "values": {"formation_energy_eV_per_atom": -3.673, "energy_above_hull_meV_per_atom": 25, "cohesive_energy_eV_per_atom": 5.57, "band_gap_eV": 6.42, "gap_is_direct": true, "least_direct_gap_eV": 6.42, "density_g_per_cm3": 4.86, "volume_Å3_per_atom": 16.56, "magnetic_order": "none", "formation_energy_with_spin_orbit_eV_per_atom": -3.67, "band_gap_with_spin_orbit_eV": 6.31, "least_direct_gap_with_spin_orbit_eV": 6.31, "dimensions_of_bonding": 3, "is_polar": true, "nearest_neighbours_Å": {"Ta–F": 1.86, "Ba–F": 2.67}, "neighbours": {"Ba": "11 F at 2.67 to 3.15 Å [1 more F at 3.38 Å]", "Ta1": "7 F at 1.88 to 2.20 Å", "Ta2": "6 F at 1.86 to 2.00 Å [TaF₆ octahedron, angles 84 to 98°]", "F1 and F9": "1 Ta at 1.86 Å", "F2, F3, F6, F10 and F11": "1 Ta at 1.88 to 1.93 Å and 1 Ba at 2.74 to 3.07 Å", "F4 and F8": "1 Ta at 1.93 to 1.97 Å and 1 Ba at 2.67 to 2.71 Å", "F5": "1 Ta at 1.98 Å and 2 Ba at 2.71 and 3.15 Å", "F7": "2 Ta at 2.00 and 2.20 Å (142° apart)", "F12": "1 Ta at 1.99 Å and 2 Ba at 2.81 and 3.02 Å"}, "shortest_distances_of_other_pairs_Å": {"Ba–Ta": 3.79, "Ta–Ta": 3.97}, "lowest_mixture_of_other_formulas": [{"formula": "BaTaF7", "space_group": "Pa-3", "share_of_atoms": 0.6, "formation_energy_eV_per_atom": -3.851, "structure_is_from": "the Materials Project"}, {"formula": "TaF5", "space_group": "C2/m", "share_of_atoms": 0.4, "formation_energy_eV_per_atom": -3.468, "structure_is_from": "the Materials Project"}], "energy_above_that_mixture_meV_per_atom": 25}, "structure": {"cell": {"a": 5.709, "b": 5.693, "c": 8.737, "alpha": 79, "beta": 85.67, "gamma": 62.99}, "sites": [["Ba", "1a", 0, 0, 0], ["Ta", "1a", 0.36, 0.2672, 0.2193], ["Ta", "1a", 0.3335, 0.4611, 0.6353], ["F", "1a", 0.0033, 0.7026, 0.552], ["F", "1a", 0.1276, 0.1259, 0.3004], ["F", "1a", 0.2295, 0.622, 0.2594], ["F", "1a", 0.1741, 0.2533, 0.7581], ["F", "1a", 0.4461, 1.0127, 0.0739], ["F", "1a", 0.2744, 0.6879, 0.7814], ["F", "1a", 0.3807, 0.239, 0.4725], ["F", "1a", 0.5485, 0.4077, 0.0588], ["F", "1a", 0.5295, 0.6024, 0.5055], ["F", "1a", 0.7087, 0.0223, 0.2817], ["F", "1a", 0.651, 0.1984, 0.7484], ["F", "1a", 1.0733, 0.4689, 0.0595]], "relaxed_in": "r²SCAN", "before_relaxation": {"source": "a calculated one from the Open Quantum Materials Database", "space_group": "P1", "cell": {"a": 4.926, "b": 5.221, "c": 8.488, "alpha": 75.88, "beta": 79.26, "gamma": 62.39}, "sites": [["Ba", "1a", 0, 0, 0], ["Ta", "1a", 0.3251, 0.2864, 0.2849], ["Ta", "1a", 0.4629, 0.5151, 0.6547], ["F", "1a", 0.031, 0.7326, 0.6754], ["F", "1a", 0.0879, 0.139, 0.4411], ["F", "1a", 0.1829, 0.6566, 0.3423], ["F", "1a", 0.4011, 0.2566, 0.8521], ["F", "1a", 0.4357, 0.9834, 0.1537], ["F", "1a", 0.4586, 0.7824, 0.7753], ["F", "1a", 0.4649, 0.2297, 0.543], ["F", "1a", 0.4773, 0.4858, 0.0754], ["F", "1a", 0.6175, 0.6837, 0.4593], ["F", "1a", 0.754, 0.1041, 0.2916], ["F", "1a", 0.8811, 0.2901, 0.7126], ["F", "1a", 0.9788, 0.4798, 0.147]]}}, "notes_on_the_results": {"notes": ["DFT reaches this structure both by itself and after a learned potential has taken the relaxation's first steps. No distortion of lower symmetry was looked for, except any that an order of spins or orbitals brings, so the crystal may be unstable against one.", "The crystal's relaxation moved far from the starting structure.", "Through its 11 F, Ba shares faces with 2 Ta, an edge with 1 Ta, and corners with 4 Ba and 3 Ta. Through its 7 F, Ta1 shares faces with 2 Ba, an edge with 1 Ba, and a corner with 1 Ta. Through its 6 F, Ta2 shares corners with 3 Ba and 1 Ta (Ta–F–Ta 142°).", "No moments survive from a start with parallel spins.", "The band gap is direct, at Γ."]}, "run_times": {"relaxation_and_ground_state": ["The learned potential PET-MAD, first guess at the structure, which DFT may not use (15 atoms): 19 s on 4 vCPUs (AMD EPYC).", "r²SCAN single point, 2 runs (15 atoms): 13 s (24 k-points) and 35 s (40 k-points, spin-polarised) on 4 vCPUs (AMD EPYC).", "r²SCAN single point, 2 runs (15 atoms): 9 s (60 k-points, spin-polarised) and 16 s (168 k-points) on 16 vCPUs (AMD EPYC).", "r²SCAN relaxation, 3 runs (15 atoms): from 5 s (24 k-points, 2 steps) to 13 s (32 k-points, 10 steps) on 16 vCPUs (AMD EPYC), summing to 27 s.", "r²SCAN single point with band energies (15 atoms, 40 k-points, bands at 144 k-points): 20 s on 16 vCPUs (AMD EPYC).", "r²SCAN single point with band energies (15 atoms, 40 k-points, bands at 7 k-points): 22 s on 4 vCPUs (AMD EPYC).", "r²SCAN+SOC single point with band energies, 2 runs (15 atoms, 24 k-points): 15 s (bands at 11 k-points) and 20 s (with a search for the band edges over many further k-points) on 16 vCPUs (AMD EPYC).", "Together these used 34 vCPU-minutes."]}}